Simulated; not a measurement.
{"formula": "RbAg5Se3", "space_group": "P4/nbm", "property": "Bader charges", "method": {"name": "r²SCAN, with Bader's analysis of the density", "program": "our DFT code", "known_error": "In our tests on over 100 crystals, our DFT code's and VASP's mean charges of an element differed by 0.01 e in the median, and by about 0.3 e at most, in perchlorates, where our DFT code's match a calculation with all the electrons."}, "notes": ["Sites are numbered by element in the order of the structure's list, and are given only where an element's atoms differ by 0.05 e or more.", "A Bader charge is not an oxidation state: in a salt it's usually smaller, and in an alloy it also counts how the atoms share the space.", "Our own script averages the atoms' charges, and gives any maximum of the density on a bond between two like atoms of a non-metal or metalloid to those atoms.", "Electrons between the atoms, as in an electride, count as an atom's unless the density has a maximum there.", "The remaining notes are on the crystal's structure and ground state.", "r²SCAN puts Cu's and Ag's filled d levels too high, so such a compound's gap is typically 0.6 to 1.1 eV too narrow, and can close."], "structure": {"origin_choice": 2, "cell": {"a": 6.001, "c": 11.458}, "sites": [["Rb", "2c", 0.75, 0.25, 0], ["Ag", "2b", 0.25, 0.25, 0.5], ["Ag", "8m", 0.0558, 0.9442, 0.3111], ["Se", "2d", 0.75, 0.25, 0.5], ["Se", "4g", 0.25, 0.25, 0.1758]], "relaxed_in": "r²SCAN", "starting_structure": "a measured one from the Crystallography Open Database"}, "values": {"mean_charges_e": {"Rb": 0.82, "Ag": 0.26, "Se": -0.71}, "charges_of_unlike_sites_e": {"Ag1": 0.31, "Ag2": 0.25, "Se1": -0.58, "Se2": -0.77}, "mean_basin_volumes_Å3": {"Rb": 27.9, "Ag": 18.8, "Se": 28.1}}, "ground_state": {"method": "r²SCAN", "program": "our DFT code", "energy_above_hull_meV_per_atom": 7, "magnetic_order": "none"}, "run_times": {"this_property": ["Our DFT code, r²SCAN single point with Bader charges (18 atoms, 192 k-points): 54 s on 4 vCPUs (AMD EPYC)."]}}